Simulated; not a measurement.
{"formula": "AsP", "space_group": "C2/m", "property": "point defect", "of": {"defect": "interstitial H"}, "method": {"name": "r²SCAN+rVV10 supercell at one k-point, searched from several starting structures in PBEsol, corrected for its size, and set against HSE06's band edges", "program": "VASP 6.6.1, with our DFT code for the band edges and the permittivity, and pydefect 0.10.1 for the correction", "known_error": "This sort of defect wasn't checked systematically, but donors' levels deeper than 0.1 eV were 0.4 eV from measured ones on average, and anion vacancies' 0.6 eV; formation energies were 0.5 eV off for Schottky and Frenkel pairs, nearly all in halides, and a like calculation of neutral oxygen vacancies was 0.8 eV off; those tests had no host whose gap r²SCAN closes."}, "notes": ["Charges from +3 to −1 were calculated, in a supercell of 48 atoms whose images lie 11.0 Å apart. There, at one mean-value k-point, away from Γ, VASP relaxed 17 defect structures with PBEsol, and then, with r²SCAN+rVV10, the best at each charge that the defect held. A relaxation stops, often at its first step in the second functional, once it is predicted to gain under 4 meV more in the first or 8 meV in the second, and that gain is counted. One that runs out of steps may have up to 50 meV left. The size correction (after Kumagai and Oba) uses a static permittivity of 5.8 to 10.9 by axis, from our DFT code's perturbation theory with r²SCAN. That functional gives this crystal next to no gap, so the permittivity is a rough one, from a coarse k-mesh that avoids the points of high symmetry, and with the response to a field in HSE06.", "H₂ is taken as no richer than at 1000 K and 1 bar, and all else is at 0 K."], "caution": "Some of these results are doubtful; see the notes after them.", "values": {"host_band_gap_eV": 0.27, "stable_charges": null, "transition_levels": [{"charges": "0/-1", "above_valence_band_eV": null, "below_conduction_band_eV": null}], "formation_energy_with_fermi_level_at_valence_band_top_eV": {"0": null, "-1": 1.54}, "formation_energy_with_fermi_level_in_mid_gap_eV": null, "growth_for_these_energies": {"favours_the_defect": "most", "chemical_potentials_from_elements_at_0_K_eV": {"H": -0.71}, "in_equilibrium_with": ["H₂ gas at 1000 K and 1 bar"]}}, "structure": {"cell": {"a": 10.958, "b": 3.417, "c": 5.94, "beta": 122.3}, "sites": [["As", "4i", 0.1722, 0, 0.338], ["P", "4i", 0.3127, 0, 0.143]], "relaxed_in": "r²SCAN+rVV10", "starting_structure": "a calculated one from the Alexandria database"}, "ground_state": {"method": "r²SCAN+rVV10", "program": "our DFT code", "energy_above_hull_meV_per_atom": 56, "magnetic_order": "none"}, "notes_on_the_results": {"notes": ["Aligned by the mean electrostatic potential, HSE06's valence-band top lies 0.17 eV below r²SCAN+rVV10's, and its conduction-band bottom 0.20 eV above r²SCAN+rVV10's, whose bands overlap by 0.10 eV with the supercell's settings. Since its bands meet or nearly do, r²SCAN+rVV10's edges needn't be the same states as HSE06's, so whatever rests on them is rough. Unless it is said below, a deep level stays put while those edges move, so its depth changes by that edge's shift.", "At a charge of −1, it has 1 P at 1.45 Å.", "At a charge of +1 a hole lay in or near the valence band, so that state isn't a plain proton.", "These further numbers aren't settled. From H₂ gas at 1000 K and 1 bar, the state at a charge of +1 in which some of the charge is in a band costs 1.72 eV with the Fermi level at the valence-band top.", "By a count of its electrons it could be a donor, but no run at a positive charge gave a state that is counted. r²SCAN's valence band lies above HSE06's, and may cover a donor level. So any level near that band may be wrong, and a positive charge may be stable. The hole at a charge of 0 may then be deep, so that charge's energy and levels aren't settled. That charge may be the lowest in mid-gap, so the energy there isn't settled.", "These numbers aren't settled, and are only for information. The charges that came out stable are 0 and −1. With the Fermi level at the valence-band top, the formation energy came out at 1.48 eV at a charge of 0. Counted from the valence-band top, the runs put the level (0/−1) at 0.07 eV. In mid-gap the formation energy came out at 1.41 eV.", "With so narrow a gap in r²SCAN the bands are far from parabolic, so the band mass is rough, and so is a shallow level's depth. Only the nearest neighbours are listed, so longer bonds may be left out.", "The remaining notes are on the crystal's structure and ground state.", "Another structure of this formula, one from the Materials Project in space group C2/m too but with its atoms arranged differently, lies 31 meV per atom below the crystal.", "The ground state's bands, in r²SCAN+rVV10, touch or overlap only slightly, and that functional can close a real gap."]}, "run_times": {"this_property": ["Our DFT code, r²SCAN single point, 2 runs (4 atoms): 4 s (108 k-points) and 8 s (384 k-points) on 4 vCPUs (AMD EPYC).", "Our DFT code, r²SCAN single point (4 atoms, 2,304 k-points): 10 s on 16 vCPUs (AMD EPYC).", "Our DFT code, r²SCAN single point with band energies, 2 runs (4 atoms, 560 k-points): 8 s (bands at 614 k-points) and 15 s (bands at 2,242 k-points) on 16 vCPUs (AMD EPYC).", "Our DFT code, r²SCAN single point with band energies, 3 runs (4 atoms): from 7 s (225 k-points, bands at 4 k-points) to 11 s (560 k-points, bands at 30 k-points) on 4 vCPUs, summing to 27 s.", "Our DFT code, HSE06 single point with band energies, 4 runs (4 atoms, 189 k-points): from 63 s (bands at 5 k-points) to 99 s (bands at 11 k-points) on 16 vCPUs (Intel Xeon), summing to 5.5 min.", "Our DFT code, r²SCAN DFPT permittivity and Born charges with their ground state (4 atoms, 108 k-points): 3.5 min on 4 vCPUs (Intel Xeon).", "Our DFT code, HSE06 DFPT permittivity and Born charges with their ground state (4 atoms, 108 k-points): 27 min on 16 vCPUs (Intel Xeon).", "Our DFT code, r²SCAN DFPT Γ-point phonons with their ground state (4 atoms, 108 k-points): 15 s on 16 vCPUs (Intel Xeon).", "pydefect, finite-size charge corrections, 17 runs: 2 to 3 s each on 4 vCPUs (AMD EPYC), summing to 40 s.", "Its runs, timed or not, include those on the perfect crystal, and any on an element, but not those behind its hull of competing phases."]}}